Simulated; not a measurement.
{"formula": "Na3Mn2Te4", "space_group": "C2/c", "property": "electric field gradients and quadrupole couplings", "method": {"name": "r²SCAN+rVV10", "program": "dft", "known_error": "In our tests on 74 crystals, none a known magnet or with a U, 83 quadrupole couplings lay typically 10% from the measured ones, but small ones can be far off, and in four salts with nearly degenerate d orbitals Fe's Mössbauer splittings were mostly 1.6 to 3 times too large."}, "notes": ["The gradients are for atoms at rest. Vzz is the tensor's principal value of largest size. A coupling is the size of eQVzz/h, for the isotope's tabulated quadrupole moment Q (Stone, IAEA, INDC(NDS)-0833, 2021). A site's number counts its element's sites in the structure's order.", "Spin–orbit coupling is left out, which can move the gradients at and beside Te. In our tests it moved some heavy elements' by next to nothing, and Bi's in Bi₂Se₃ by over half.", "The gradients are those of the magnetic state, whose order, uneven filling of the orbitals or slight distortion can give a site a gradient or an asymmetry that the structure's symmetry forbids. Where it makes a site's atoms differ, the largest is given. An NQR line leaves out the hyperfine field of that order, which would split it.", "The remaining notes are on the crystal's structure and ground state.", "r²SCAN+rVV10 can give a metal moments that are too large, or that the real one lacks, and can choose the wrong order."], "caution": "Some of these results are doubtful; see the notes after them.", "values": {"sites": {"Na1": {"Vzz_1e21_V_per_m2": -0.18, "asymmetry": 0.23, "Vzz_axis": "at 22° to its shortest bond (to Te)", "isotope": "23Na", "quadrupole_coupling_size_MHz": 0.443, "highest_NQR_line_MHz": 0.224}, "Na2": {"Vzz_1e21_V_per_m2": -0.16, "asymmetry": 0.95, "Vzz_axis": "at 40° to its shortest bond (to Te)", "isotope": "23Na", "quadrupole_coupling_size_MHz": 0.391, "highest_NQR_line_MHz": 0.223}, "Mn": {"Vzz_1e21_V_per_m2": 4.11, "asymmetry": 0.14, "isotope": "55Mn", "quadrupole_coupling_size_MHz": 32.8, "highest_NQR_line_MHz": 9.8}, "Te1": {"Vzz_1e21_V_per_m2": 8.4, "asymmetry": 0.78}, "Te2": {"Vzz_1e21_V_per_m2": 28.4, "asymmetry": 0.35}}}, "structure": {"cell": {"a": 14.192, "b": 11.022, "c": 6.729, "beta": 93.49}, "sites": [["Na", "4e", 0, 0.1082, 0.25], ["Na", "8f", 0.1216, 0.3722, 0.9824], ["Mn", "8f", 0.2084, 0.1322, 0.5711], ["Te", "8f", 0.1085, 0.3343, 0.4882], ["Te", "8f", 0.1532, 0.0857, 0.9367]], "relaxed_in": "r²SCAN+rVV10", "starting_structure": "a calculated one from the Alexandria database"}, "ground_state": {"method": "r²SCAN+rVV10", "program": "dft", "energy_above_hull_meV_per_atom": 36, "magnetic_order": "antiferromagnetic"}, "notes_on_the_results": {"notes": ["At Mn, Te1 and Te2, a coarser mesh of k-points may change the gradient by up to a quarter, or by 0.04 × 10²¹ V/m² where it is small.", "Where the asymmetry is near 1, Vzz's sign and axis say little.", "The remaining notes are on the crystal's structure and ground state.", "The ground state's bands, in r²SCAN+rVV10, touch or overlap only slightly, and that functional can close a real gap."]}, "run_times": {"this_property": ["r²SCAN+rVV10 single point with electric field gradients, 2 runs (18 atoms, spin-polarised): 3.9 min (192 k-points) and 6.7 min (360 k-points) on 16 vCPUs (Intel Xeon)."]}}